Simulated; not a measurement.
{"series": "on hydroxylated α-Al₂O₃(0001), with 15.3 bridging OH per nm²: first MEt₃ binds at O–H and loses Et as C₂H₆; and in this step the grafted group loses Et as C₂H₆ to another O–H", "what_changes": "the central atom M", "about": "These values are gathered from the members' own records, and the series may have further members that aren't given here. A pair of members is compared in the methods that have both. The methods disagree on it if two put it in opposite orders, each by more than any stated margin, and it's otherwise too close to tell if one is within that margin. Signs are counted likewise. A percentage is null where the mean size is within the margin. Agreement between methods doesn't show that they're right.", "quantities": [{"quantity": "the barrier from the lowest earlier minimum on the surface to the saddle, in eV", "methods_and_checks": ["Plane-wave PAW DFT on slabs in the DFT code, with no zero-point terms. A learned potential proposed the structures, r²SCAN+rVV10 converged them, and any other method is a single point on those. This sort of step missed our check against measurements. Against 4 measured apparent activation energies, of silanes with silica's OH and of water with Al–CH₃, with zero-point terms added, r²SCAN+rVV10 was off by 0.27 eV on average (31% of their mean size), and too low in 2. On the same structures the error was 0.26 eV (30%) in HSE06-D3(BJ), 0.28 eV (33%) in rev-vdW-DF2, 0.48 eV (56%) in RPBE. Of 5 differences over 0.3 eV between those cases, r²SCAN+rVV10 had the right sign in 3, and was off by 0.45 eV (55%) on average. One reference was measured in supercritical CO₂, and one is our slope through two measured rates. No barrier of a metal precursor, or on a nitride, was checked. As a rough test of energies, one molecule's ligand exchanges in r²SCAN+rVV10 released this share of a whole cycle's measured heat, which includes the film's condensation: 72% for Al₂O₃. RPBE has no dispersion term, so can put a state that dispersion binds, as it does a large adsorbed molecule, far too high. The methods' agreement is therefore also counted without it."], "members": [{"member": "Al", "r²SCAN+rVV10": 0.72, "HSE06-D3(BJ)": 0.79, "rev-vdW-DF2": 0.69, "RPBE": 0.73, "ωB97M-V": 0.87}, {"member": "Ga", "r²SCAN+rVV10": 1.06, "HSE06-D3(BJ)": 1.1, "rev-vdW-DF2": 1.0, "RPBE": 1.02, "ωB97M-V": 1.24}], "agreement": {"margin": 0.03, "all methods but RPBE": {"on_each_member's_sign": {"agree": 2, "disagree": 0}, "on_each_pair's_order": {"agree": 1, "disagree": 0}}, "all methods": {"on_each_member's_sign": {"agree": 2, "disagree": 0}, "on_each_pair's_order": {"agree": 1, "disagree": 0}}, "HSE06-D3(BJ) against r²SCAN+rVV10": {"on_each_member's_sign": {"agree": 2, "disagree": 0}, "on_each_pair's_order": {"agree": 1, "disagree": 0}, "mean_difference": 0.055, "mean_absolute_difference_as_percent_of_the_mean_size": 6.2, "mean_absolute_difference_in_changes_between_members_as_percent_of_their_mean_size": 8.8}, "rev-vdW-DF2 against r²SCAN+rVV10": {"on_each_member's_sign": {"agree": 2, "disagree": 0}, "on_each_pair's_order": {"agree": 1, "disagree": 0}, "mean_difference": -0.045, "mean_absolute_difference_as_percent_of_the_mean_size": 5.1, "mean_absolute_difference_in_changes_between_members_as_percent_of_their_mean_size": 8.8}, "ωB97M-V against r²SCAN+rVV10": {"on_each_member's_sign": {"agree": 2, "disagree": 0}, "on_each_pair's_order": {"agree": 1, "disagree": 0}, "mean_difference": 0.165, "mean_absolute_difference_as_percent_of_the_mean_size": 18.5, "mean_absolute_difference_in_changes_between_members_as_percent_of_their_mean_size": 8.8}, "RPBE against r²SCAN+rVV10": {"on_each_member's_sign": {"agree": 2, "disagree": 0}, "on_each_pair's_order": {"agree": 1, "disagree": 0}, "mean_difference": -0.015, "mean_absolute_difference_as_percent_of_the_mean_size": 2.8, "mean_absolute_difference_in_changes_between_members_as_percent_of_their_mean_size": 14.7}}}, {"quantity": "the largest rise on the whole way from the reactants to the products, any desorption included, in eV", "methods_and_checks": ["Plane-wave PAW DFT on slabs in the DFT code, with no zero-point terms. A learned potential proposed the structures, r²SCAN+rVV10 converged them, and any other method is a single point on those. This sort of step missed our check against measurements. Against 4 measured apparent activation energies, of silanes with silica's OH and of water with Al–CH₃, with zero-point terms added, r²SCAN+rVV10 was off by 0.27 eV on average (31% of their mean size), and too low in 2. On the same structures the error was 0.26 eV (30%) in HSE06-D3(BJ), 0.28 eV (33%) in rev-vdW-DF2, 0.48 eV (56%) in RPBE. Of 5 differences over 0.3 eV between those cases, r²SCAN+rVV10 had the right sign in 3, and was off by 0.45 eV (55%) on average. One reference was measured in supercritical CO₂, and one is our slope through two measured rates. No barrier of a metal precursor, or on a nitride, was checked. As a rough test of energies, one molecule's ligand exchanges in r²SCAN+rVV10 released this share of a whole cycle's measured heat, which includes the film's condensation: 72% for Al₂O₃. RPBE has no dispersion term, so can put a state that dispersion binds, as it does a large adsorbed molecule, far too high. The methods' agreement is therefore also counted without it."], "members": [{"member": "Al", "r²SCAN+rVV10": 0.72, "HSE06-D3(BJ)": 0.79, "rev-vdW-DF2": 0.69, "RPBE": 0.73, "ωB97M-V": 0.87}, {"member": "Ga", "r²SCAN+rVV10": 1.06, "HSE06-D3(BJ)": 1.1, "rev-vdW-DF2": 1.0, "RPBE": 1.02, "ωB97M-V": 1.24}], "agreement": {"margin": 0.03, "all methods but RPBE": {"on_each_member's_sign": {"agree": 2, "disagree": 0}, "on_each_pair's_order": {"agree": 1, "disagree": 0}}, "all methods": {"on_each_member's_sign": {"agree": 2, "disagree": 0}, "on_each_pair's_order": {"agree": 1, "disagree": 0}}, "HSE06-D3(BJ) against r²SCAN+rVV10": {"on_each_member's_sign": {"agree": 2, "disagree": 0}, "on_each_pair's_order": {"agree": 1, "disagree": 0}, "mean_difference": 0.055, "mean_absolute_difference_as_percent_of_the_mean_size": 6.2, "mean_absolute_difference_in_changes_between_members_as_percent_of_their_mean_size": 8.8}, "rev-vdW-DF2 against r²SCAN+rVV10": {"on_each_member's_sign": {"agree": 2, "disagree": 0}, "on_each_pair's_order": {"agree": 1, "disagree": 0}, "mean_difference": -0.045, "mean_absolute_difference_as_percent_of_the_mean_size": 5.1, "mean_absolute_difference_in_changes_between_members_as_percent_of_their_mean_size": 8.8}, "ωB97M-V against r²SCAN+rVV10": {"on_each_member's_sign": {"agree": 2, "disagree": 0}, "on_each_pair's_order": {"agree": 1, "disagree": 0}, "mean_difference": 0.165, "mean_absolute_difference_as_percent_of_the_mean_size": 18.5, "mean_absolute_difference_in_changes_between_members_as_percent_of_their_mean_size": 8.8}, "RPBE against r²SCAN+rVV10": {"on_each_member's_sign": {"agree": 2, "disagree": 0}, "on_each_pair's_order": {"agree": 1, "disagree": 0}, "mean_difference": -0.015, "mean_absolute_difference_as_percent_of_the_mean_size": 2.8, "mean_absolute_difference_in_changes_between_members_as_percent_of_their_mean_size": 14.7}}}, {"quantity": "the reaction energy, in eV", "methods_and_checks": ["Plane-wave PAW DFT on slabs in the DFT code, with no zero-point terms. A learned potential proposed the structures, r²SCAN+rVV10 converged them, and any other method is a single point on those. This sort of step missed our check against measurements. Against 4 measured apparent activation energies, of silanes with silica's OH and of water with Al–CH₃, with zero-point terms added, r²SCAN+rVV10 was off by 0.27 eV on average (31% of their mean size), and too low in 2. On the same structures the error was 0.26 eV (30%) in HSE06-D3(BJ), 0.28 eV (33%) in rev-vdW-DF2, 0.48 eV (56%) in RPBE. Of 5 differences over 0.3 eV between those cases, r²SCAN+rVV10 had the right sign in 3, and was off by 0.45 eV (55%) on average. One reference was measured in supercritical CO₂, and one is our slope through two measured rates. No barrier of a metal precursor, or on a nitride, was checked. As a rough test of energies, one molecule's ligand exchanges in r²SCAN+rVV10 released this share of a whole cycle's measured heat, which includes the film's condensation: 72% for Al₂O₃. RPBE has no dispersion term, so can put a state that dispersion binds, as it does a large adsorbed molecule, far too high. The methods' agreement is therefore also counted without it."], "members": [{"member": "Al", "r²SCAN+rVV10": -1.68, "HSE06-D3(BJ)": -1.6, "rev-vdW-DF2": -1.63, "RPBE": -2.13, "ωB97M-V": -1.66}, {"member": "Ga", "r²SCAN+rVV10": -0.83, "HSE06-D3(BJ)": -0.78, "rev-vdW-DF2": -0.77, "RPBE": -1.33, "ωB97M-V": -0.77}], "agreement": {"margin": 0.03, "all methods but RPBE": {"on_each_member's_sign": {"agree": 2, "disagree": 0}, "on_each_pair's_order": {"agree": 1, "disagree": 0}}, "all methods": {"on_each_member's_sign": {"agree": 2, "disagree": 0}, "on_each_pair's_order": {"agree": 1, "disagree": 0}}, "HSE06-D3(BJ) against r²SCAN+rVV10": {"on_each_member's_sign": {"agree": 2, "disagree": 0}, "on_each_pair's_order": {"agree": 1, "disagree": 0}, "mean_difference": 0.065, "mean_absolute_difference_as_percent_of_the_mean_size": 5.2, "mean_absolute_difference_in_changes_between_members_as_percent_of_their_mean_size": 3.5}, "rev-vdW-DF2 against r²SCAN+rVV10": {"on_each_member's_sign": {"agree": 2, "disagree": 0}, "on_each_pair's_order": {"agree": 1, "disagree": 0}, "mean_difference": 0.055, "mean_absolute_difference_as_percent_of_the_mean_size": 4.4, "mean_absolute_difference_in_changes_between_members_as_percent_of_their_mean_size": 1.2}, "ωB97M-V against r²SCAN+rVV10": {"on_each_member's_sign": {"agree": 2, "disagree": 0}, "on_each_pair's_order": {"agree": 1, "disagree": 0}, "mean_difference": 0.04, "mean_absolute_difference_as_percent_of_the_mean_size": 3.2, "mean_absolute_difference_in_changes_between_members_as_percent_of_their_mean_size": 4.7}, "RPBE against r²SCAN+rVV10": {"on_each_member's_sign": {"agree": 2, "disagree": 0}, "on_each_pair's_order": {"agree": 1, "disagree": 0}, "mean_difference": -0.475, "mean_absolute_difference_as_percent_of_the_mean_size": 37.8, "mean_absolute_difference_in_changes_between_members_as_percent_of_their_mean_size": 5.9}}}]}